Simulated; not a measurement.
{"formula": "BaSrSn", "space_group": "P-62m", "property": "band gap", "method": {"name": "HSE06, without phonons or spin–orbit coupling, but for the values that name the coupling", "program": "dft", "known_error": "In our tests HSE06 closed several narrow gaps, of up to 0.3 eV, and an optical one of 0.75 eV. A zero can also be false where the real crystal has a lower symmetry."}, "caution": "The crystal's structure or ground state is in some doubt; see the notes after the results.", "values": {"band_gap_eV": 0.0, "band_gap_with_spin_orbit_eV": 0.0}, "structure": {"cell": {"a": 8.964, "c": 5.375}, "sites": [["Ba", "3f", 0.4182, 0, 0], ["Sr", "3g", 0.743, 0, 0.5], ["Sn", "1a", 0, 0, 0], ["Sn", "2d", "1/3", "2/3", 0.5]], "relaxed_in": "r²SCAN", "starting_structure": "a calculated one from the Alexandria database"}, "ground_state": {"method": "r²SCAN", "program": "dft", "energy_above_hull_meV_per_atom": 33, "band_gap_eV": 0.0, "band_gap_with_spin_orbit_eV": 0.0, "magnetic_order": "none"}, "notes_on_the_results": {"notes": ["The bands touch, cross or nearly do, so any gap is under 0.05 eV.", "The band edges aren't followed once the gap has closed, so how far the bands overlap or have crossed is unknown.", "When HSE06 is made self-consistent with spin–orbit coupling, any gap is still under 0.05 eV.", "The remaining notes are on the crystal's structure and ground state.", "The crystal lies 33 meV per atom above another structure of this formula, one built by analogy with a form of BaCaSn, in space group Pnma.", "The ground state's bands, in r²SCAN, touch or overlap only slightly, and that functional can close a real gap."]}, "run_times": {"this_property": ["HSE06 single point with band energies, 2 runs (9 atoms, 45 k-points, bands at 3 k-points): 26 to 42 s each on 16 vCPUs.", "HSE06+SOC single point with band energies (9 atoms, 45 k-points, bands at 2 k-points): 3.8 min on 32 vCPUs (Intel Xeon).", "Together these used 2.3 vCPU-hours."]}}